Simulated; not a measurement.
{"subject": "A step of wet etching: the Ge–Ge bond of GeH₂–Ge on an edge of a ten-atom cage cut from germanium and capped with H, as on a (100) face, attacked in water by F⁻, with 3 further water molecules", "context": "The cluster is a free molecule that stands for one site of germanium, with no lattice to hold it. The etchant is met in ammonium fluoride and buffered HF. Clusters and etchants are crossed systematically, so this needn't be a workable etch, and one step's rate isn't a film's etch rate.", "cluster_smiles": "[GeH2]1[GeH]2[GeH2][GeH]3[GeH2][GeH]1[GeH2][GeH:2]([GeH2]2)[GeH2:1]3", "etchant_smiles": "[F-:3]", "numbered_atoms": "1 is the centre, 2 leaves it, and 3 or an atom like it attacks. Protons on N, O, S and halogens are free to move, so the names are of the starting forms.", "total_charge": -1, "method": {"search": "A learned potential (OrbMol-v2), with a correction for the solvent that we fitted to DFT, searched at random for the complexes, intermediates and saddles, with protons passing directly or by way of the other molecules. It kept only paths on which the named etchant breaks the named bond, though a water may bind the centre too, and which leave the cluster's other bonds whole. So an attack by another of the molecules, on another bond or on a capping group may be faster. Most of that search ran on a quicker network that we taught to copy the potential, which then refined the lowest. All structures are closed shells, so no path by way of radicals, or of the solid's own electrons and holes, was searched.", "structures_and_vibrations": "B3LYP-D4 in PySCF, in a C-PCM continuum of water with SMD's radii (but at least 2 Å for metals), then converged the lowest candidates, followed each saddle downhill to both its ends by relaxations in short steps, and gave the vibrations, by differences of its forces. Its basis is def2-SVP on H to F, and def2-TZVP on heavier atoms without the main groups' f functions, with diffuse functions on N, chalcogens and halogens. Every structure, vibration and energy here is from DFT or beyond. ", "energies": "Final energies are single points by PySCF, in the def2-TZVPD basis with density fitting, in SMD's continuum of water at 25 °C, with SMD18's radii for Br and I and at least 2 Å for each metal. Elements past Kr have def2's scalar-relativistic core potentials, and there is no other relativity, no spin–orbit coupling and no counterpoise correction. The second continuum is C-PCM, with 1.2 times the van der Waals radii (1.32 Å for H, and at least 2.4 Å for metals) and no surface tensions. The values in a vacuum are on the same structures. There most ions with two or more negative charges don't bind their last electrons, which only the basis holds in.", "charges_and_bond_orders": "Charges, Wiberg's bond orders (both in intrinsic atomic orbitals) and frontier levels are ωB97M-V's in SMD. Atoms are numbered by their lines in that point's own structure, and angles are in degrees.", "free_energies": "A free energy adds to each method's energy the zero-point and thermal terms of a rigid rotor and harmonic oscillator, with Grimme's free-rotor entropy for soft modes, at 1 mol/L. Each state is the lowest arrangement that was found for it, with no symmetry number or entropy of conformers, so values are for one bond. Changes of conformer and of hydrogen bonds, the moves of protons away from an intermediate's centre or within the reactants' and products' complexes, and a metal's uptake of water are all taken to be fast.", "barriers_and_rates": "The barrier is the largest rise in free energy along the path, from the separate reactants, their complex, or any intermediate that is reached before that rise's top. B3LYP-D4, with estimated thermal terms, judges which minima off the path are so reached. But where such a minimum seemed deep enough to raise the barrier, and its way in lay within about 30 kJ/mol of that top, ωB97M-V at 25 °C settles it for all methods. Every method's barrier is along the path that is lowest by ωB97M-V, which needn't be its own lowest. Rates are Eyring's, with no tunnelling or recrossing. The continuum is that of pure water at 25 °C at every temperature, which is a rough stand-in for a hot or concentrated bath, and its own entropy is counted in the energy. Bringing molecules together costs a gas's entropy here, so a barrier from the separate reactants probably grows too fast with temperature, by roughly 15 kJ/mol in 100 K, and these rates give no reliable activation energy."}, "known_errors": "These calculations missed their check against measurements, in every method. On 31 measured rates of molecules in water, ωB97M-V's barriers are 13 kJ/mol (17%) off on average, which is over a hundredfold in rate. It orders 49 of 53 clearly different pairs of molecules' rates rightly, but its differences are about as far off as the measured ones are large. Against 19 etch rates of Si, Ge and their compounds, each taken as one site's barrier, it's 27 kJ/mol (30%) off, and orders only 16 of 21 clear pairs rightly, so it doesn't predict selectivities. Its 22 activation energies are 30 kJ/mol (51%) too low on average. No molecule tested an oxidation, fluoride's attack on Si, or any bond of Si or Ge but Si–O, and nothing tested HfO₂, ZrO₂, a low-k film or any III–V compound but AlN. For bonds of Ge, ωB97M-V rightly makes SiGe slower than Si in TMAH, but with a barrier 40 kJ/mol (46%) too high. That of Ge in H₂O₂ is 57 (83%) too high, which wrongly makes it slower than Si there, though it really etches far faster. In our own tests, three new searches in place of the one, with an earlier and less thorough way of following them up, moved 102 barriers by 4 kJ/mol (6%) on average, 13 of them by over 10, and by at most 26. Converging and vibrating the structures again in a triple-zeta basis on every atom moved 21 smaller cases' barriers by 1.2 kJ/mol (1.4%) on average, and by at most 4. The forces leave out the grid's response. Adding it, on a finer grid, moved 34 structures' free energies by 0.3 kJ/mol on average (0.4% of a typical barrier), and by at most 3.", "separate_reactants": {"about": "The zero of every level is the cluster alone at 1 mol/L, and the etchant together with its waters at 1 mol/L, each in the continuum.", "cluster": {"centre": "Ge10", "centre's_charge": 0.17, "centre's_neighbours": [{"atoms": "Ge10–Ge8", "group": "GeH(Ge)(Ge), which leaves", "length_ang": 2.441, "bond_order": 0.98, "charge": 0.04}, {"atoms": "Ge10–Ge4", "group": "GeH(Ge)(Ge)", "length_ang": 2.441, "bond_order": 0.98, "charge": 0.04, "angle_from_the_leaving_atom": 110}, {"atoms": "Ge10–H25", "group": "H", "length_ang": 1.55, "bond_order": 0.96, "charge": -0.08, "angle_from_the_leaving_atom": 110}, {"atoms": "Ge10–H26", "group": "H", "length_ang": 1.55, "bond_order": 0.96, "charge": -0.08, "angle_from_the_leaving_atom": 110}], "highest_filled_eV": -8.899, "lowest_empty_eV": 0.932}, "etchant_with_its_waters": {"molecules": "F⁻ + 3 H₂O", "highest_filled_eV": -11.043, "imaginary_modes_counted_as_real_per_cm": ["44i"]}}, "mechanism": "direct: no adduct of the new group was found to lie on the path", "lowest_path_found": [{"point": "the reactants' complex", "molecules": "Ge₁₀H₁₆ + F⁻ + 3 H₂O", "free_energy_at_25_C_kJ_per_mol": {"ωB97M-V": 29.9, "PBE0-D3(BJ)": 30.3, "r²SCAN-D4": 29.8, "LC-ωPBE-D3(BJ)": 30.0, "ωB97M-V in C-PCM": 48.4}, "energy_without_thermal_terms_by_ωB97M-V_kJ_per_mol": -33.4, "centre": "Ge10", "centre's_charge": 0.17, "centre's_neighbours": [{"atoms": "Ge10–Ge8", "group": "GeH(Ge)(Ge), which leaves", "length_ang": 2.44, "bond_order": 0.98, "charge": 0.04}, {"atoms": "Ge10–Ge4", "group": "GeH(Ge)(Ge)", "length_ang": 2.441, "bond_order": 0.98, "charge": 0.04, "angle_from_the_leaving_atom": 110}, {"atoms": "Ge10–H29", "group": "H", "length_ang": 1.545, "bond_order": 0.96, "charge": -0.07, "angle_from_the_leaving_atom": 111}, {"atoms": "Ge10–H30", "group": "H", "length_ang": 1.551, "bond_order": 0.96, "charge": -0.08, "angle_from_the_leaving_atom": 109}]}, {"point": "held point 1", "what": "No lower saddle was found for this part, in which Ge10–F11 forms and Ge10–Ge8 breaks. In its place this is the structure relaxed with Ge8–Ge10 held apart, from which DFT falls to the bonded side when it's let go.", "force_left_on_that_bond_eV_per_ang": 0.06, "free_energy_at_25_C_kJ_per_mol": {"ωB97M-V": 133.9, "PBE0-D3(BJ)": 144.8, "r²SCAN-D4": 136.4, "LC-ωPBE-D3(BJ)": 168.6, "ωB97M-V in C-PCM": 127.1}, "energy_without_thermal_terms_by_ωB97M-V_kJ_per_mol": 72.2, "centre": "Ge10", "centre's_charge": 0.74, "centre's_neighbours": [{"atoms": "Ge10–Ge8", "group": "GeH(Ge)(Ge), which leaves", "length_ang": 4.398, "bond_order": 0, "charge": -0.42}, {"atoms": "Ge10–Ge4", "group": "GeH(Ge)(Ge)", "length_ang": 2.437, "bond_order": 0.97, "charge": 0.01, "angle_from_the_leaving_atom": 81}, {"atoms": "Ge10–F11", "group": "F", "length_ang": 1.848, "bond_order": 0.55, "charge": -0.59, "hydrogen_bonds_accepted": 1, "angle_from_the_leaving_atom": 146}, {"atoms": "Ge10–H29", "group": "H", "length_ang": 1.534, "bond_order": 0.94, "charge": -0.09, "angle_from_the_leaving_atom": 51}, {"atoms": "Ge10–H30", "group": "H", "length_ang": 1.543, "bond_order": 0.94, "charge": -0.09, "angle_from_the_leaving_atom": 107}]}, {"point": "intermediate 1", "what": "an intermediate with the bond broken and a new group on the centre", "molecules": "Ge₁₀H₁₆F⁻ + 3 H₂O", "free_energy_at_25_C_kJ_per_mol": {"ωB97M-V": 128.2, "PBE0-D3(BJ)": 134.5, "r²SCAN-D4": 128.5, "LC-ωPBE-D3(BJ)": 160.6, "ωB97M-V in C-PCM": 118.1}, "energy_without_thermal_terms_by_ωB97M-V_kJ_per_mol": 65.9, "centre": "Ge10", "centre's_charge": 0.72, "centre's_neighbours": [{"atoms": "Ge10–Ge8", "group": "GeH(Ge)(Ge), which leaves", "length_ang": 4.614, "bond_order": 0, "charge": -0.36}, {"atoms": "Ge10–Ge4", "group": "GeH(Ge)(Ge)", "length_ang": 2.441, "bond_order": 0.97, "charge": 0.02, "angle_from_the_leaving_atom": 103}, {"atoms": "Ge10–F11", "group": "F", "length_ang": 1.851, "bond_order": 0.54, "charge": -0.59, "hydrogen_bonds_accepted": 1, "angle_from_the_leaving_atom": 129}, {"atoms": "Ge10–H29", "group": "H", "length_ang": 1.534, "bond_order": 0.94, "charge": -0.09, "angle_from_the_leaving_atom": 29}, {"atoms": "Ge10–H30", "group": "H", "length_ang": 1.542, "bond_order": 0.94, "charge": -0.09, "angle_from_the_leaving_atom": 106}]}, {"point": "held point 2", "what": "No lower saddle was found for this part, in which Ge10–O14 forms. In its place this is the structure relaxed with Ge10–O14 held apart, from which DFT falls to the bonded side when it's let go.", "force_left_on_that_bond_eV_per_ang": 0.06, "free_energy_at_25_C_kJ_per_mol": {"ωB97M-V": 134.3, "PBE0-D3(BJ)": 144.0, "r²SCAN-D4": 139.3, "LC-ωPBE-D3(BJ)": 165.9, "ωB97M-V in C-PCM": 136.9}, "energy_without_thermal_terms_by_ωB97M-V_kJ_per_mol": 78.8, "centre": "Ge10", "centre's_charge": 0.72, "centre's_neighbours": [{"atoms": "Ge10–Ge8", "group": "GeH(Ge)(Ge), which leaves", "length_ang": 4.137, "bond_order": 0, "charge": -0.37}, {"atoms": "Ge10–Ge4", "group": "GeH(Ge)(Ge)", "length_ang": 2.44, "bond_order": 0.97, "charge": 0.02, "angle_from_the_leaving_atom": 86}, {"atoms": "Ge10–F11", "group": "F", "length_ang": 1.864, "bond_order": 0.52, "charge": -0.57, "hydrogen_bonds_accepted": 2, "angle_from_the_leaving_atom": 134}, {"atoms": "Ge10–O14", "group": "OH₂", "length_ang": 3.458, "bond_order": 0, "charge": -0.82, "hydrogen_bonds_accepted": 0, "angle_from_the_leaving_atom": 53}, {"atoms": "Ge10–H29", "group": "H", "length_ang": 1.54, "bond_order": 0.95, "charge": -0.08, "angle_from_the_leaving_atom": 116}, {"atoms": "Ge10–H30", "group": "H", "length_ang": 1.533, "bond_order": 0.94, "charge": -0.08, "angle_from_the_leaving_atom": 42}]}, {"point": "intermediate 2", "what": "an intermediate with the bond broken and a new group on the centre", "molecules": "Ge₁₀H₁₈OF⁻ + 2 H₂O", "free_energy_at_25_C_kJ_per_mol": {"ωB97M-V": 130.2, "PBE0-D3(BJ)": 140.7, "r²SCAN-D4": 132.0, "LC-ωPBE-D3(BJ)": 161.7, "ωB97M-V in C-PCM": 125.4}, "energy_without_thermal_terms_by_ωB97M-V_kJ_per_mol": 65.6, "centre": "Ge10", "centre's_charge": 0.7, "centre's_neighbours": [{"atoms": "Ge10–Ge8", "group": "GeH(Ge)(Ge), which leaves", "length_ang": 4.219, "bond_order": 0, "charge": -0.37}, {"atoms": "Ge10–Ge4", "group": "GeH(Ge)(Ge)", "length_ang": 2.443, "bond_order": 0.96, "charge": 0.02, "angle_from_the_leaving_atom": 84}, {"atoms": "Ge10–F11", "group": "F", "length_ang": 1.95, "bond_order": 0.41, "charge": -0.61, "hydrogen_bonds_accepted": 2, "angle_from_the_leaving_atom": 128}, {"atoms": "Ge10–O14", "group": "OH₂", "length_ang": 2.343, "bond_order": 0.24, "charge": -0.72, "hydrogen_bonds_accepted": 0, "angle_from_the_leaving_atom": 52}, {"atoms": "Ge10–H29", "group": "H", "length_ang": 1.535, "bond_order": 0.94, "charge": -0.09, "angle_from_the_leaving_atom": 131}, {"atoms": "Ge10–H30", "group": "H", "length_ang": 1.531, "bond_order": 0.94, "charge": -0.09, "angle_from_the_leaving_atom": 49}]}, {"point": "saddle 1", "what": "Between the two ends of its descents, Ge10–F11 breaks and H35 moves from O14 to Ge8.", "unstable_mode_per_cm": "1447i", "that_mode_mostly_changes": ["O14–H35", "Ge8–H35"], "free_energy_at_25_C_kJ_per_mol": {"ωB97M-V": 154.9, "PBE0-D3(BJ)": 159.4, "r²SCAN-D4": 142.2, "LC-ωPBE-D3(BJ)": 172.0, "ωB97M-V in C-PCM": 150.9}, "energy_without_thermal_terms_by_ωB97M-V_kJ_per_mol": 98.3, "centre": "Ge10", "centre's_charge": 0.7, "centre's_neighbours": [{"atoms": "Ge10–Ge8", "group": "GeH₂(Ge)(Ge), which leaves", "length_ang": 4.037, "bond_order": 0, "charge": -0.17}, {"atoms": "Ge10–Ge4", "group": "GeH(Ge)(Ge)", "length_ang": 2.443, "bond_order": 0.96, "charge": 0.02, "angle_from_the_leaving_atom": 86}, {"atoms": "Ge10–F11", "group": "F", "length_ang": 2.131, "bond_order": 0.27, "charge": -0.65, "hydrogen_bonds_accepted": 2, "angle_from_the_leaving_atom": 130}, {"atoms": "Ge10–O14", "group": "OH", "length_ang": 2.031, "bond_order": 0.45, "charge": -0.79, "hydrogen_bonds_accepted": 1, "angle_from_the_leaving_atom": 48}, {"atoms": "Ge10–H29", "group": "H", "length_ang": 1.537, "bond_order": 0.94, "charge": -0.09, "angle_from_the_leaving_atom": 138}, {"atoms": "Ge10–H30", "group": "H", "length_ang": 1.532, "bond_order": 0.94, "charge": -0.1, "angle_from_the_leaving_atom": 58}], "other_changing_bonds": [{"atoms": "Ge8–H35", "length_ang": 1.799, "bond_order": 0.58}, {"atoms": "O14–H35", "length_ang": 1.294, "bond_order": 0.35}]}, {"point": "the products' complex", "molecules": "Ge₁₀H₁₈OF⁻ + 2 H₂O", "free_energy_at_25_C_kJ_per_mol": {"ωB97M-V": 84.2, "PBE0-D3(BJ)": 101.4, "r²SCAN-D4": 86.5, "LC-ωPBE-D3(BJ)": 94.8, "ωB97M-V in C-PCM": 90.4}, "energy_without_thermal_terms_by_ωB97M-V_kJ_per_mol": 28.8, "centre": "Ge10", "centre's_charge": 0.73, "centre's_neighbours": [{"atoms": "Ge10–Ge8", "group": "GeH₂(Ge)(Ge), which leaves", "length_ang": 4.393, "bond_order": 0, "charge": 0.15}, {"atoms": "Ge10–Ge4", "group": "GeH(Ge)(Ge)", "length_ang": 2.435, "bond_order": 0.95, "charge": 0.02}, {"atoms": "Ge10–F11", "group": "F", "length_ang": 2.187, "bond_order": 0.24, "charge": -0.71, "hydrogen_bonds_accepted": 1}, {"atoms": "Ge10–O14", "group": "OH", "length_ang": 1.944, "bond_order": 0.55, "charge": -0.88, "hydrogen_bonds_accepted": 1}, {"atoms": "Ge10–H29", "group": "H", "length_ang": 1.538, "bond_order": 0.94, "charge": -0.11}, {"atoms": "Ge10–H30", "group": "H", "length_ang": 1.537, "bond_order": 0.92, "charge": -0.12}], "imaginary_modes_counted_as_real_per_cm": ["17i"]}], "barrier": {"at_25_C_kJ_per_mol": {"ωB97M-V": 154.9, "PBE0-D3(BJ)": 159.4, "r²SCAN-D4": 142.2, "LC-ωPBE-D3(BJ)": 172.0, "ωB97M-V in C-PCM": 150.9}, "range_over_the_methods_kJ_per_mol": 29.8, "that_range_as_percent_of_ωB97M-V's_barrier": 19, "by_ωB97M-V_it_runs": "from the separate reactants to saddle 1", "its_parts_by_ωB97M-V_kJ_per_mol": {"energy_in_a_vacuum": 4.9, "the_continuum": 93.4, "zero_point_energy": -4.1, "thermal_enthalpy": -1.5, "minus_T_times_entropy": 62.2}, "the_same_rise_by_the_structures'_B3LYP-D4_kJ_per_mol": 171.2}, "rates": [{"celsius": 25, "barrier_by_ωB97M-V_kJ_per_mol": 154.9, "log10_of_the_rate_per_second_with_1_mol_per_L_of_etchant": {"ωB97M-V": -14.3, "PBE0-D3(BJ)": -15.1, "r²SCAN-D4": -12.1, "LC-ωPBE-D3(BJ)": -17.3, "ωB97M-V in C-PCM": -13.6}, "log10_of_the_dilute_rate_constant_from_the_separate_reactants_by_ωB97M-V_L_per_mol_s": -14.3}, {"celsius": 80, "barrier_by_ωB97M-V_kJ_per_mol": 166.2, "log10_of_the_rate_per_second_with_1_mol_per_L_of_etchant": {"ωB97M-V": -11.7, "PBE0-D3(BJ)": -12.4, "r²SCAN-D4": -9.8, "LC-ωPBE-D3(BJ)": -14.2, "ωB97M-V in C-PCM": -11.1}}], "net_reaction": {"about": "That bond's reaction with the neutral reagent, between separate molecules in the continuum with no explicit water, each at 1 mol/L but for water, which is pure. Against eight measured equilibria, ωB97M-V's net reactions are 28 kJ/mol (109%) too favourable for the four in which HF replaces a borate's OH, and 6 (47%) off on average for the rest. Against the NBS tables (Wagman et al., J. Phys. Chem. Ref. Data 11, Suppl. 2, 1982), ωB97M-V in SMD hydrates a lone HF 14 kJ/mol (43%) too weakly, and a water 4 kJ/mol (16%) too strongly, which by itself makes the side with HF too high.", "smiles": "F + [GeH2]1[GeH]2[GeH2][GeH]3[GeH2][GeH]1[GeH2][GeH]([GeH2]2)[GeH2]3 >> [F][GeH2][GeH]1[GeH2][GeH]2[GeH2][GeH2][GeH2][GeH]([GeH2]1)[GeH2]2", "free_energy_at_25_C_kJ_per_mol": {"ωB97M-V": 14.2, "PBE0-D3(BJ)": 28.7, "r²SCAN-D4": 17.5, "LC-ωPBE-D3(BJ)": 20.1, "ωB97M-V in C-PCM": 24.4}, "energy_without_thermal_terms_by_ωB97M-V_kJ_per_mol": -15.5}, "other_saddles_or_held_points": {"about": "These are the structures' own B3LYP-D4 energies, with no thermal terms, above the reactants' complex. None is on the paths above.", "list": [{"between": ["the products' complex", "intermediate 1"], "is_a_saddle": true, "energy_kJ_per_mol": 156.5, "changing_bonds_ang": ["Ge–H 1.79", "Ge–O 2.27", "O–H 1.31"]}]}, "starts_in_the_search": 9319, "series": ["MH₂–M′ in a ten-atom cage, as on a (100) face, in which what changes is the elements", "GeH₂–Ge on an edge of a ten-atom cage cut from germanium and capped with H, as on a (100) face with each etchant"], "structures_ang": {"the separate cluster": ["Ge -1.566 -1.722 1.579", "Ge -0.397 -2.368 -0.465", "Ge -1.221 -1.020 -2.326", "Ge -0.829 1.345 -1.867", "Ge -1.996 1.979 0.180", "Ge -1.174 0.641 2.050", "Ge 1.222 1.018 2.327", "Ge 2.399 0.383 0.285", "Ge 1.996 -1.979 -0.183", "Ge 1.566 1.723 -1.577", "H -3.085 -1.989 1.428", "H -1.077 -2.589 2.766", "H -0.651 -3.872 -0.757", "H -2.734 -1.277 -2.541", "H -0.509 -1.432 -3.639", "H -1.352 2.201 -3.052", "H -3.522 1.771 0.009", "H -1.782 3.486 0.470", "H -1.921 1.045 3.350", "H 1.754 0.193 3.526", "H 1.493 2.508 2.656", "H 3.922 0.628 0.463", "H 2.546 -2.853 0.972", "H 2.758 -2.403 -1.464", "H 1.837 3.226 -1.313", "H 2.324 1.357 -2.878"], "the reactants' complex": ["Ge 1.636 -2.955 1.515", "Ge -0.417 -2.255 0.392", "Ge -1.452 -0.500 1.736", "Ge 0.037 1.429 1.877", "Ge 2.090 0.719 2.994", "Ge 3.160 -1.055 1.701", "Ge 3.690 -0.215 -0.530", "Ge 1.641 0.489 -1.658", "Ge 0.165 -1.446 -1.836", "Ge 0.608 2.266 -0.343", "F -3.395 1.208 -1.897", "O -3.478 2.707 0.213", "O -3.977 -1.264 -1.383", "O -1.668 1.628 -3.779", "H 1.311 -3.513 2.924", "H 2.315 -4.104 0.727", "H -1.385 -3.463 0.275", "H -1.713 -1.045 3.164", "H -2.831 -0.098 1.163", "H -0.644 2.554 2.703", "H 1.771 0.216 4.425", "H 3.058 1.918 3.150", "H 4.467 -1.502 2.412", "H 4.404 -1.315 -1.355", "H 4.679 0.974 -0.425", "H 1.981 1.018 -3.078", "H 0.900 -2.574 -2.606", "H -1.101 -1.107 -2.655", "H -0.636 2.837 -1.060", "H 1.614 3.438 -0.198", "H -2.952 2.235 0.876", "H -3.435 2.125 -0.597", "H -3.742 -0.313 -1.574", "H -3.428 -1.500 -0.621", "H -0.950 1.001 -3.608", "H -2.325 1.459 -3.044"], "held point 1": ["Ge 2.420 -0.356 3.010", "Ge 3.479 -0.986 0.904", "Ge 2.101 -2.674 -0.204", "Ge -0.326 -2.394 -0.022", "Ge -1.197 -1.017 1.800", "Ge 0.316 0.770 2.484", "Ge 0.674 2.516 0.798", "Ge 1.477 1.693 -1.424", "Ge 3.699 0.984 -0.534", "Ge -1.275 -1.661 -2.143", "F -3.028 -2.240 -2.073", "O -1.713 2.615 -2.688", "O -3.099 1.815 -0.424", "O -4.685 -0.393 -0.907", "H 2.179 -1.591 3.918", "H 3.363 0.587 3.804", "H 4.842 -1.679 1.200", "H 2.448 -2.752 -1.713", "H 2.406 -4.082 0.374", "H -0.936 -3.817 0.116", "H -2.593 -0.493 1.385", "H -1.436 -1.973 2.999", "H -0.281 1.353 3.800", "H -0.698 3.261 0.711", "H 1.576 3.547 1.559", "H 2.004 3.150 -1.850", "H 4.693 0.558 -1.662", "H 4.529 2.012 0.305", "H -1.477 -0.162 -2.397", "H -0.773 -2.378 -3.414", "H -0.843 2.185 -2.584", "H -2.212 2.322 -1.889", "H -2.448 1.536 0.239", "H -3.653 1.014 -0.589", "H -5.389 -0.185 -1.540", "H -4.145 -1.082 -1.348"], "intermediate 1": ["Ge -3.885 -0.363 -0.648", "Ge -2.378 1.547 -0.847", "Ge -1.765 2.310 1.391", "Ge -0.771 0.504 2.699", "Ge -2.292 -1.402 2.808", "Ge -2.708 -2.149 0.524", "Ge -0.494 -2.565 -0.468", "Ge 0.352 -1.437 -2.520", "Ge -0.375 0.919 -2.134", "Ge 1.408 -0.070 1.759", "F 2.453 1.357 2.306", "O 3.752 -1.193 -2.505", "O 4.573 2.040 0.623", "O 3.550 1.505 -1.911", "H -4.306 -0.844 -2.062", "H -5.196 0.019 0.087", "H -3.143 2.719 -1.529", "H -0.767 3.494 1.305", "H -2.999 2.828 2.174", "H -0.411 1.003 4.124", "H -1.652 -2.524 3.663", "H -3.565 -0.934 3.559", "H -3.591 -3.428 0.559", "H -0.406 -4.118 -0.628", "H 0.461 -2.324 0.752", "H -0.939 -1.800 -3.386", "H 0.755 1.791 -1.492", "H -0.575 1.619 -3.520", "H 1.621 -0.006 0.241", "H 2.184 -1.239 2.398", "H 4.030 -1.704 -1.729", "H 2.788 -1.396 -2.600", "H 3.845 1.814 1.233", "H 4.212 1.844 -0.272", "H 2.588 1.637 -1.845", "H 3.649 0.542 -2.110"], "held point 2": ["Ge 1.237 -2.730 -2.053", "Ge -0.721 -1.545 -2.899", "Ge -2.328 -1.175 -1.087", "Ge -1.455 -0.700 1.153", "Ge 0.696 -1.764 1.598", "Ge 2.197 -1.353 -0.277", "Ge 2.358 1.014 -0.921", "Ge 0.409 2.187 -1.971", "Ge 0.092 0.567 -3.834", "Ge -1.257 1.650 1.778", "F -0.558 1.533 3.502", "O 2.262 1.599 3.219", "O -0.866 -0.726 5.091", "O -2.842 2.775 -1.082", "H 2.239 -2.940 -3.218", "H 0.895 -4.143 -1.511", "H -1.471 -2.444 -3.926", "H -3.346 -0.071 -1.479", "H -3.181 -2.458 -0.892", "H -2.515 -1.212 2.166", "H 1.251 -1.278 2.957", "H 0.438 -3.286 1.744", "H 3.598 -1.911 0.112", "H 2.783 1.729 0.409", "H 3.691 1.055 -1.741", "H 1.362 3.176 -2.797", "H -0.996 1.042 -4.849", "H 1.287 0.152 -4.755", "H -2.555 2.428 2.065", "H -0.186 2.536 1.131", "H 1.298 1.559 3.362", "H 2.364 1.539 2.254", "H -0.774 0.064 4.523", "H -0.334 -1.398 4.638", "H -1.881 2.660 -1.285", "H -3.190 1.870 -1.125"], "intermediate 2": ["Ge 1.301 -2.471 -2.325", "Ge -0.680 -1.263 -3.080", "Ge -2.317 -1.087 -1.266", "Ge -1.494 -0.760 1.021", "Ge 0.674 -1.819 1.386", "Ge 2.208 -1.241 -0.419", "Ge 2.371 1.166 -0.883", "Ge 0.406 2.389 -1.830", "Ge 0.093 0.938 -3.823", "Ge -1.437 1.531 1.867", "F -0.590 1.062 3.559", "O 2.124 1.394 3.269", "O -0.976 -1.257 4.912", "O -2.401 2.441 -0.066", "H 2.320 -2.549 -3.493", "H 0.990 -3.936 -1.921", "H -1.392 -2.079 -4.200", "H -3.345 0.032 -1.590", "H -3.148 -2.398 -1.209", "H -2.531 -1.440 1.957", "H 1.220 -1.475 2.791", "H 0.441 -3.354 1.376", "H 3.607 -1.818 -0.051", "H 2.798 1.788 0.491", "H 3.695 1.272 -1.709", "H 1.317 3.482 -2.560", "H -1.008 1.491 -4.782", "H 1.291 0.638 -4.783", "H -2.684 2.122 2.540", "H -0.332 2.525 1.502", "H 1.160 1.253 3.378", "H 2.260 1.411 2.308", "H -0.848 -0.423 4.410", "H -0.453 -1.907 4.418", "H -1.622 2.507 -0.691", "H -3.020 1.834 -0.505"], "saddle 1": ["Ge 1.322 -2.381 -2.440", "Ge -0.775 -1.292 -3.049", "Ge -2.315 -1.165 -1.148", "Ge -1.377 -0.788 1.087", "Ge 0.808 -1.841 1.327", "Ge 2.250 -1.183 -0.525", "Ge 2.316 1.233 -0.926", "Ge 0.283 2.306 -1.829", "Ge -0.194 0.953 -3.821", "Ge -1.324 1.549 1.797", "F -0.395 0.905 3.603", "O 2.215 1.325 3.280", "O -1.080 -1.311 4.860", "O -2.108 2.398 0.127", "H 2.281 -2.348 -3.658", "H 1.117 -3.875 -2.079", "H -1.496 -2.122 -4.150", "H -3.374 -0.067 -1.436", "H -3.112 -2.496 -1.068", "H -2.356 -1.482 2.077", "H 1.429 -1.536 2.708", "H 0.607 -3.379 1.265", "H 3.691 -1.695 -0.240", "H 2.728 1.891 0.426", "H 3.561 1.457 -1.837", "H 0.904 3.624 -2.427", "H -1.396 1.523 -4.628", "H 0.956 0.809 -4.859", "H -2.453 2.093 2.685", "H -0.082 2.431 1.628", "H 1.249 1.154 3.397", "H 2.331 1.408 2.320", "H -0.823 -0.482 4.382", "H -1.454 -1.872 4.164", "H -1.138 2.406 -0.729", "H -2.797 1.851 -0.285"], "the products' complex": ["Ge 1.816 -2.487 -1.836", "Ge -0.307 -1.515 -2.540", "Ge -2.011 -1.781 -0.813", "Ge -1.360 -1.011 1.415", "Ge 0.814 -1.986 1.937", "Ge 2.497 -1.440 0.259", "Ge 2.893 0.942 -0.105", "Ge 1.381 2.141 -1.605", "Ge 0.096 0.800 -3.192", "Ge -1.409 1.406 1.707", "F -0.645 0.952 3.705", "O -4.773 1.143 -0.073", "O 1.892 1.374 3.950", "O -2.219 1.934 0.019", "H 2.885 -2.269 -2.936", "H 1.677 -4.018 -1.641", "H -0.811 -2.258 -3.809", "H -3.321 -1.107 -1.294", "H -2.329 -3.298 -0.721", "H -2.387 -1.617 2.413", "H 1.297 -1.586 3.350", "H 0.675 -3.531 1.945", "H 3.855 -2.044 0.715", "H 2.942 1.702 1.246", "H 4.319 1.070 -0.702", "H 2.252 3.127 -2.427", "H -1.248 1.522 -3.471", "H 0.870 0.788 -4.535", "H -2.554 2.059 2.500", "H -0.105 2.206 1.559", "H -3.813 1.422 -0.064", "H -4.743 0.211 -0.336", "H 2.251 1.329 3.051", "H 0.913 1.201 3.840", "H 0.418 3.015 -0.775", "H -1.710 1.605 -0.736"]}, "run_times": ["search by a learned potential (OrbMol-v2) plus a model of solvation (36 atoms): 1,203 s on 32 vCPUs (Intel Xeon).", "convergence of saddles, with the descents to their ends, by B3LYP-D4 in C-PCM water, in PySCF, 7 runs (36 atoms): 691 to 10,024 s each on 32 vCPUs (AMD EPYC, Intel Xeon).", "relaxation of the lowest candidates by B3LYP-D4 in C-PCM water, in PySCF, 5 runs (28 to 36 atoms): 1,744 to 4,737 s each on 32 vCPUs (AMD EPYC, Intel Xeon).", "vibrations by B3LYP-D4 in C-PCM water, in PySCF, 25 runs (26 to 36 atoms): 1,278 to 5,899 s each on 32 vCPUs (AMD EPYC, Intel Xeon).", "def2-TZVPD single points in PySCF, in four functionals in SMD water, and in ωB97M-V also in C-PCM and a vacuum, 11 runs (28 to 36 atoms): 743 to 3,051 s each on 16 vCPUs (AMD EPYC, Intel Xeon).", "search by a learned potential (OrbMol-v2) plus a model of solvation, 3 runs (10 to 28 atoms): 34 to 207 s each on 16 vCPUs (AMD EPYC, Intel Xeon).", "relaxation of the lowest candidates by B3LYP-D4 in C-PCM water, in PySCF (26 atoms): 186 s on 16 vCPUs (AMD EPYC).", "relaxation of the lowest candidates by B3LYP-D4 in C-PCM water, in PySCF, 2 runs (2 to 10 atoms): 12 to 149 s each on 4 vCPUs (AMD EPYC, Intel Xeon).", "vibrations by B3LYP-D4 in C-PCM water, in PySCF, 2 runs (2 to 10 atoms): 7 to 75 s each on 4 vCPUs (AMD EPYC, Intel Xeon).", "search by a learned potential (OrbMol-v2) plus a model of solvation (2 atoms): 11 s on 4 vCPUs (AMD EPYC).", "def2-TZVPD single points in PySCF, in four functionals in SMD water, and in ωB97M-V also in C-PCM and a vacuum (26 atoms): 1,118 s on 8 vCPUs (AMD EPYC).", "def2-TZVPD single points in PySCF, in four functionals in SMD water, and in ωB97M-V also in C-PCM and a vacuum, 2 runs (2 to 10 atoms): 11 to 136 s each on 4 vCPUs (AMD EPYC, Intel Xeon)."]}